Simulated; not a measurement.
{"material": "amorphous SiO₂/largely crystalline HfO₂ with an oxide layer of 75% Te and 25% Dy", "family": "dipole layers between amorphous silica and largely crystalline hafnia", "design": {"dopant": "Te", "codopant": "Dy", "share": 25}, "added_cations_1e14_per_cm2": {"Dy": 1.81, "Te": 5.44}, "method": "Learned potentials made this structure. NEP89 quenched the two films, and PET-MAD relaxed them, and then, with every mass set to 25 u, melted the middle of the stack at 5000 K, held it at 3200 K for 4.5 ps, cooled it to 1400 K in 9 ps and then to 100 K, and relaxed it. r²SCAN in our DFT code at 500 eV (PAW, Γ point, dipole correction) then relaxed it for up to 12 steps, towards 0.12 eV/Å. Atoms tagged 0 stayed where the potentials put them, and those tagged 2 moved as one body. The undoped stacks' and crystalline oxides' values were calculated beforehand in our DFT code, with the same PAW files. A threshold shift is the vacuum step of a blank, which is the same stack with a layer of HfO₂, less this stack's. The learned potential is poor for open 4f shells, so it melted Y in place of Dy, and only the DFT relaxation tells the two apart. There Dy is trivalent, with its 4f electrons held in the core, so their levels are left out of the gap.", "check_against_measurements": "This method missed its check: for six elements, differences between mean shifts were 0.32 V off, where 0.25 was allowed and predicting no change gives 0.44. That supports a large change's direction, and not its size. The other quantities are unchecked. Measured with Dy alone, in other stacks: about −0.25 V from a 1 nm cap, of which an unknown share reached the interface (Van Elshocht et al., Journal of Vacuum Science and Technology B 27, 209, 2009). No measured shift was compared for Te.", "limits": "There is no silicon channel, gate metal or fixed charge, and the layer was put at the interface by hand. The potentials have no explicit long-range electrostatics. PET-MAD's energies favour large dipoles more than r²SCAN's do, so it probably exaggerates differences between layers. The slab's free faces can set its gap. The melt's height is fixed by an assumed volume for each oxide, which the added thickness mostly repeats.", "note": "This is one small glass. Its step scatters from glass to glass by 0.6 to 1.2 V, depending on the layer, so only the mean of many is a prediction. A state's shares are as our DFT code divides it among the atoms, and another division would give other shares.", "caution": "Some of these results are doubtful; see the notes after them.", "zero_of_the_shifts": "The blank only adds HfO₂ to HfO₂, which should shift nothing, yet its vacuum step lies 0.26 ± 0.05 V from that of the stack with no layer, for an unknown cause. So the zero of these shifts is unsure by about that much, and those from the blank were mostly more negative than the measured ones.", "threshold_shift_of_all_cells_V": {"mean": -0.775, "standard_error": 0.076, "cells": 127, "mean_from_the_stack_with_no_layer": -0.503}, "r2SCAN": {"vacuum_step_hafnia_less_silica_eV": -0.452, "slab_gap_eV": 2.941, "highest_filled_state_shares": {"O": 0.85, "Si": 0.0, "Hf": 0.04, "Te": 0.11, "Dy": 0.0}, "lowest_empty_state_shares": {"O": 0.44, "Si": 0.04, "Hf": 0.0, "Te": 0.51, "Dy": 0.01}, "threshold_shift_V": -0.524, "largest_force_left_eV_per_angstrom": 0.097, "dopants": {"Dy": {"effective_coordination_number": 5.01, "oxygen_bond_angstrom": 2.219, "share_of_its_oxygens_on_Si": 0.2, "share_of_its_oxygens_on_Hf": 0.6}, "Te": {"effective_coordination_number": 3.49, "oxygen_bond_angstrom": 1.936, "share_of_its_oxygens_on_Si": 0.42, "share_of_its_oxygens_on_Hf": 0.32}}, "Si_O_Si_bridges": 41, "oxygens_on_one_Si": 14, "O_O_bonds": 0}, "structure_from_the_learned_potentials": {"cell_angstrom": [10.5, 10.5, 30.0], "elements": "O O O O O O Si O Si Si Si O O O O O Si Si Si O O O O O O Si Si Si O O O Si O O O O Si O O O O Si O O O O Si Si O O Si Si O O Si O O O O O Si Si Si Si O O O Si O O O Si O O Hf O O Hf O Hf O O O Hf O Hf O O O O Hf O Hf Hf Hf Hf O O O O O O Hf O O O Hf O Hf O O O O Hf O O Hf Hf O O O Hf O O Hf O Hf O O O Hf Hf O O O Hf Hf O O O O Hf O O O O Te O O O O O O O Dy O O O O Te Dy Te Te Te O O Te", "tags": "10111001101101000101001001100010000101111001000010001111001111100101010121112212222122111221211121121122211112112222121221122112211122122111222111111111111111111111111", "positions_angstrom": [[8.251, 2.599, 10.028], [5.072, 6.774, 6.556], [4.74, 7.176, 10.138], [9.286, 3.666, 12.376], [0.529, 8.013, 11.95], [7.881, 7.636, 6.219], [1.552, 8.604, 6.562], [7.255, 8.086, 10.899], [4.758, 5.606, 9.536], [4.148, 9.952, 6.394], [7.646, 9.643, 11.29], [4.464, 4.519, 10.646], [2.979, 3.093, 6.464], [3.334, 4.293, 15.067], [3.766, 5.393, 8.286], [9.77, 1.144, 8.651], [4.413, 2.364, 6.695], [6.321, 9.6, 14.07], [8.202, 1.289, 9.055], [2.615, 2.876, 11.912], [1.189, 4.68, 8.045], [5.832, 3.13, 6.387], [3.706, 0.925, 13.116], [2.469, 7.542, 7.426], [9.342, 5.638, 5.498], [9.367, 5.713, 16.015], [3.798, 1.829, 11.744], [9.357, 4.074, 5.945], [6.7, 7.83, 8.411], [0.802, 9.751, 7.425], [1.273, 6.56, 9.81], [0.252, 5.694, 8.906], [4.373, 0.968, 5.847], [9.897, 6.681, 7.906], [2.63, 5.498, 5.963], [9.873, 5.06, 14.59], [3.447, 0.871, 8.848], [7.551, 0.066, 9.928], [0.609, 9.833, 10.001], [5.292, 2.514, 11.903], [10.413, 6.852, 16.457], [7.42, 2.819, 6.667], [1.883, 1.278, 8.665], [7.147, 4.438, 11.396], [0.444, 3.66, 5.857], [4.423, 2.023, 8.283], [1.805, 4.212, 6.588], [0.62, 0.262, 8.664], [6.656, 10.051, 12.508], [3.784, 10.035, 7.987], [9.432, 7.019, 6.366], [6.34, 7.835, 6.833], [6.389, 5.664, 9.367], [9.663, 4.904, 9.966], [6.38, 7.264, 9.836], [1.307, 5.473, 12.528], [8.34, 2.939, 5.259], [7.462, 1.465, 7.6], [6.866, 8.067, 14.245], [3.75, 0.809, 10.452], [5.604, 4.104, 11.768], [9.258, 3.612, 14.038], [6.621, 7.275, 15.652], [3.541, 6.37, 7.011], [8.438, 3.956, 7.343], [1.229, 10.47, 12.509], [2.795, 9.296, 5.689], [8.63, 3.939, 10.88], [5.598, 9.187, 6.269], [9.174, 9.78, 11.826], [0.24, 7.899, 5.822], [0.269, 9.608, 11.571], [7.854, 3.058, 22.723], [3.655, 2.78, 18.948], [7.862, 6.753, 20.605], [9.296, 4.536, 17.162], [7.854, 10.059, 22.724], [4.016, 1.304, 23.22], [6.456, 8.329, 16.868], [1.35, 6.553, 24.315], [7.898, 1.306, 24.68], [10.382, 6.555, 22.922], [10.381, 3.055, 22.924], [7.683, 2.857, 20.687], [2.645, 4.804, 24.692], [1.351, 3.053, 24.316], [1.107, 4.812, 20.759], [6.441, 1.512, 17.676], [9.091, 1.279, 21.05], [7.898, 4.806, 24.678], [6.605, 3.053, 24.31], [1.217, 1.25, 20.86], [9.268, 4.804, 23.208], [2.386, 3.031, 20.551], [10.165, 4.693, 19.278], [7.762, 9.977, 20.583], [0.204, 1.304, 24.736], [7.87, 6.269, 15.834], [1.37, 8.297, 20.321], [5.458, 1.303, 24.741], [3.786, 1.329, 21.079], [9.242, 9.399, 16.36], [1.351, 10.053, 24.316], [0.204, 4.805, 24.738], [2.604, 6.557, 22.734], [3.714, 6.762, 19.031], [7.694, 3.093, 17.007], [6.077, 3.352, 19.761], [7.434, 10.188, 17.203], [10.38, 10.053, 22.925], [9.03, 8.371, 21.085], [6.281, 6.408, 19.421], [5.129, 10.054, 22.928], [6.604, 6.552, 24.309], [2.645, 1.307, 24.693], [5.457, 8.302, 24.741], [2.362, 6.524, 20.524], [9.268, 1.304, 23.208], [0.86, 3.02, 19.01], [2.603, 3.058, 22.733], [7.855, 6.557, 22.723], [5.12, 8.2, 19.534], [2.057, 9.989, 14.961], [2.646, 8.306, 24.69], [4.017, 8.303, 23.219], [0.756, 0.862, 16.607], [10.341, 1.284, 19.334], [5.458, 4.803, 24.741], [7.897, 8.305, 24.678], [8.779, 2.901, 18.964], [5.118, 1.359, 19.372], [2.439, 10.027, 20.582], [0.203, 8.302, 24.738], [5.129, 3.053, 22.928], [1.889, 8.462, 17.152], [6.605, 10.052, 24.31], [9.268, 8.303, 23.208], [7.011, 0.051, 15.158], [6.538, 1.139, 20.822], [6.524, 8.342, 20.985], [5.129, 6.553, 22.927], [4.016, 4.803, 23.22], [2.603, 10.06, 22.734], [3.677, 4.767, 20.964], [3.917, 10.039, 19.13], [6.382, 9.806, 18.98], [2.347, 10.285, 17.059], [4.717, 9.471, 14.378], [1.126, 6.176, 18.696], [10.464, 2.567, 14.368], [8.758, 4.758, 20.938], [5.184, 5.019, 13.036], [8.787, 1.402, 16.571], [7.922, 3.357, 14.921], [1.766, 3.686, 13.654], [1.383, 0.0, 18.785], [3.803, 8.307, 21.113], [9.151, 6.535, 19.053], [5.998, 4.18, 17.019], [5.206, 4.446, 14.967], [4.814, 4.819, 18.829], [1.967, 6.843, 11.543], [3.02, 9.693, 13.402], [9.856, 0.398, 15.347], [5.273, 6.306, 15.486], [8.857, 10.375, 18.871], [0.197, 7.78, 18.159]]}, "structure_after_r2SCAN": {"cell_angstrom": [10.5, 10.5, 30.0], "elements": "O O O O O O Si O Si Si Si O O O O O Si Si Si O O O O O O Si Si Si O O O Si O O O O Si O O O O Si O O O O Si Si O O Si Si O O Si O O O O O Si Si Si Si O O O Si O O O Si O O Hf O O Hf O Hf O O O Hf O Hf O O O O Hf O Hf Hf Hf Hf O O O O O O Hf O O O Hf O Hf O O O O Hf O O Hf Hf O O O Hf O O Hf O Hf O O O Hf Hf O O O Hf Hf O O O O Hf O O O O Te O O O O O O O Dy O O O O Te Dy Te Te Te O O Te", "tags": "10111001101101000101001001100010000101111001000010001111001111100101010121112212222122111221211121121122211112112222121221122112211122122111222111111111111111111111111", "positions_angstrom": [[8.176, 2.622, 9.951], [5.072, 6.774, 6.556], [4.989, 6.935, 10.222], [9.5, 3.443, 12.155], [0.71, 7.926, 11.924], [7.881, 7.636, 6.219], [1.552, 8.604, 6.562], [7.585, 7.89, 10.756], [4.929, 5.453, 9.427], [4.148, 9.952, 6.394], [7.838, 9.474, 11.203], [4.692, 4.25, 10.418], [2.979, 3.093, 6.464], [3.935, 3.778, 15.226], [3.766, 5.393, 8.286], [9.77, 1.144, 8.651], [4.413, 2.364, 6.695], [6.494, 9.203, 13.925], [8.202, 1.289, 9.055], [2.925, 2.774, 11.988], [1.189, 4.68, 8.045], [5.832, 3.13, 6.387], [4.016, 0.694, 13.06], [2.469, 7.542, 7.426], [9.342, 5.638, 5.498], [9.919, 5.387, 15.746], [4.033, 1.68, 11.737], [9.357, 4.074, 5.945], [6.7, 7.83, 8.411], [0.802, 9.751, 7.425], [1.267, 6.572, 9.77], [0.252, 5.694, 8.906], [4.373, 0.968, 5.847], [9.897, 6.681, 7.906], [2.63, 5.498, 5.963], [10.406, 4.772, 14.301], [3.447, 0.871, 8.848], [7.673, -0.006, 9.916], [0.65, 9.766, 9.94], [5.552, 2.322, 11.781], [11.027, 6.472, 16.159], [7.42, 2.819, 6.667], [1.883, 1.278, 8.665], [7.252, 4.45, 11.431], [0.444, 3.66, 5.857], [4.423, 2.023, 8.283], [1.805, 4.212, 6.588], [0.62, 0.262, 8.664], [6.769, 9.736, 12.382], [3.784, 10.035, 7.987], [9.432, 7.019, 6.366], [6.34, 7.835, 6.833], [6.557, 5.531, 9.144], [9.669, 4.9, 9.918], [6.59, 7.082, 9.783], [1.736, 5.426, 12.424], [8.34, 2.939, 5.259], [7.462, 1.465, 7.6], [7.143, 7.709, 14.084], [3.822, 0.714, 10.42], [5.706, 3.945, 11.675], [9.783, 3.315, 13.765], [7.094, 6.865, 15.477], [3.541, 6.37, 7.011], [8.438, 3.956, 7.343], [1.485, 10.359, 12.356], [2.795, 9.296, 5.689], [8.69, 3.899, 10.822], [5.598, 9.187, 6.269], [9.334, 9.688, 11.812], [0.24, 7.899, 5.822], [0.425, 9.508, 11.519], [8.593, 2.541, 22.329], [4.356, 2.269, 18.609], [8.571, 6.249, 20.224], [9.887, 4.16, 16.837], [8.592, 9.542, 22.33], [4.754, 0.788, 22.827], [6.942, 7.858, 16.753], [2.089, 6.037, 23.922], [8.636, 0.79, 24.287], [11.121, 6.039, 22.528], [11.12, 2.538, 22.53], [8.42, 2.359, 20.302], [3.384, 4.287, 24.298], [2.089, 2.537, 23.922], [1.84, 4.306, 20.383], [7.122, 1.094, 17.39], [9.825, 0.775, 20.653], [8.636, 4.289, 24.285], [7.343, 2.536, 23.916], [1.943, 0.748, 20.464], [10.006, 4.288, 22.814], [3.081, 2.515, 20.177], [10.898, 4.197, 18.914], [8.478, 9.492, 20.207], [0.943, 0.787, 24.342], [8.428, 5.963, 15.568], [2.079, 7.77, 19.963], [6.197, 0.786, 24.348], [4.51, 0.782, 20.704], [9.703, 8.988, 15.825], [2.089, 9.536, 23.922], [0.942, 4.288, 24.344], [3.343, 6.041, 22.341], [4.424, 6.257, 18.636], [8.339, 2.662, 16.714], [6.833, 2.883, 19.358], [7.998, 9.784, 16.864], [11.119, 9.537, 22.531], [9.741, 7.874, 20.691], [7.0, 5.869, 19.024], [5.867, 9.537, 22.535], [7.343, 6.036, 23.916], [3.384, 0.79, 24.299], [6.196, 7.786, 24.347], [3.113, 6.016, 20.152], [10.006, 0.788, 22.815], [1.578, 2.523, 18.624], [3.341, 2.542, 22.339], [8.594, 6.041, 22.329], [5.868, 7.681, 19.049], [2.3, 9.485, 14.694], [3.384, 7.79, 24.296], [4.756, 7.787, 22.825], [1.26, 0.374, 16.457], [11.051, 0.787, 18.926], [6.196, 4.287, 24.347], [8.635, 7.789, 24.284], [9.523, 2.406, 18.574], [5.833, 0.856, 19.054], [3.174, 9.501, 20.209], [0.942, 7.786, 24.344], [5.867, 2.537, 22.535], [2.611, 7.961, 16.84], [7.343, 9.536, 23.917], [10.007, 7.787, 22.814], [7.129, -0.351, 15.034], [7.268, 0.674, 20.494], [7.25, 7.834, 20.521], [5.868, 6.036, 22.533], [4.754, 4.287, 22.826], [3.341, 9.543, 22.34], [4.412, 4.265, 20.581], [4.569, 9.544, 18.67], [7.022, 9.438, 18.676], [2.969, 9.793, 16.75], [4.879, 9.008, 14.15], [1.842, 5.689, 18.321], [11.066, 2.365, 14.018], [9.5, 4.25, 20.55], [5.064, 4.737, 12.928], [9.322, 0.962, 16.165], [8.5, 3.004, 14.686], [2.283, 3.742, 13.727], [2.058, -0.564, 18.458], [4.551, 7.808, 20.691], [9.892, 6.069, 18.702], [6.57, 3.663, 16.622], [5.724, 4.031, 14.788], [5.471, 4.305, 18.482], [2.17, 6.834, 11.394], [3.278, 9.473, 13.118], [10.508, -0.008, 15.033], [5.797, 5.853, 15.388], [9.528, 9.905, 18.466], [0.914, 7.306, 17.885]]}, "notes_on_the_results": {"known_limit": "Where our DFT code holds a lanthanide's 4f shell in the core, it uses pslibrary's PAW files with an added f projector. That projector was set by agreement with VASP, so a repeat in VASP isn't wholly independent. "}, "run_times": ["melt and quench of 2 cells with the learned potential PET-MAD, 64 runs (167 atoms): 2,079 to 9,464 s each on 4 vCPUs (AMD EPYC, Intel Xeon).", "r²SCAN relaxation in our DFT code, 127 runs (167 atoms): 166 to 764 s each on 16 vCPUs (AMD EPYC, Intel Xeon).", "HSE06 single point in our DFT code, 4 runs (167 atoms): 463 to 773 s each on 16 vCPUs (AMD EPYC)."]}